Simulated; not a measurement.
{"formula": "Er(OH)2Cl", "space_group": "P2_1/m", "property": "relaxed structure and formation energy", "method": {"name": "r²SCAN+rVV10", "program": "our DFT code", "known_error": "On layered crystals in our tests, it missed measured formation enthalpies by 0.08 eV per atom and volumes by 1.9% on average. Its competing phases and elements may have used any of our builds. Put on one zero, their energies agreed within 0.13 meV per atom in nine of ten, but about one magnetic run in fifty ended in another state."}, "notes": ["The hull is built from a list of measured and predicted phases of these elements, in the same method. Most of those were relaxed by a learned potential and then loosely by DFT, which in a few left the potential's cell as it was.", "The formation energy leaves out zero-point energy, which matters with so much hydrogen.", "A label such as O1 counts that element's sites, in the structure's order.", "Er is calculated as trivalent, with its 4f electrons held in the core, so their moment and levels are left out. Its PAW file is pslibrary's, regenerated with an added f projector that was set by agreement with VASP.", "Holding 4f in the core leaves false steps in formation energy from one lanthanide to the next. In our tests against measurement, and relative to La₂O₃, the sesquioxides in plain r²SCAN are bound too weakly by 0.4 eV for each Pr, 0.25 for Nd and 0.1 for Sm, and too strongly by up to 0.1 for Tb to Er and 0.2 for Tm. Gd's and Lu's, with 4f in the valence, are 0.15 and 0.2 too weak on that scale. The steps are smaller in alloys. The energy above the hull mostly cancels these steps. A frozen 4f shell overstates the lanthanides' contraction. In our r²SCAN tests against measured cells, insulators' volumes were typically 2% too large with Pr or Nd and 1 to 2% too small with Dy to Tm, against 0.5% too large with Y, La or Lu.", "The gap in r²SCAN+rVV10 is usually too narrow, but the 4f levels that are left out, above all Pr's and Tb's, can really lie inside a wide gap, and make the real one narrower still."], "structure": {"cell": {"a": 6.113, "b": 3.544, "c": 6.541, "beta": 106.14}, "sites": [["Er", "2e", 0.2162, 0.25, 0.3892], ["O", "2e", 0.0476, 0.25, 0.6609], ["O", "2e", 0.6044, 0.25, 0.4085], ["H", "2e", 0.1425, 0.25, 0.8067], ["H", "2e", 0.6247, 0.25, 0.2668], ["Cl", "2e", 0.7298, 0.25, 0.9275]], "relaxed_in": "r²SCAN+rVV10", "before_relaxation": {"source": "a measured one from the Crystallography Open Database", "space_group": "P2_1/m", "cell": {"a": 6.239, "b": 3.608, "c": 6.62, "beta": 106.28}, "sites": [["Er", "2e", 0.2161, 0.25, 0.3886], ["O", "2e", 0.0479, 0.25, 0.6612], ["O", "2e", 0.6063, 0.25, 0.4087], ["H", "2e", 0.1557, 0.25, 0.801], ["H", "2e", 0.6304, 0.25, 0.2686], ["Cl", "2e", 0.7312, 0.25, 0.9264]]}}, "values": {"formation_energy_eV_per_atom": -2.389, "energy_above_hull_meV_per_atom": 0, "band_gap_eV": 5.25, "gap_is_direct": true, "least_direct_gap_eV": 5.25, "density_g_per_cm3": 5.78, "volume_Å3_per_atom": 11.34, "magnetic_order_without_4f_moments": "none", "dimensions_of_bonding": 2, "is_polar": false, "nearest_neighbours_Å": {"O–H": 0.97, "Er–O": 2.29, "H–Cl": 2.45}, "neighbours": {"Er": "6 O at 2.29 to 2.36 Å and 2 Cl at 2.81 Å [1 more Cl at 3.60 Å]", "O1": "1 H at 0.97 Å and 3 Er (1 at 2.29 and 2 at 2.36 Å)", "O2": "1 H at 0.97 Å and 3 Er (2 at 2.30 and 1 at 2.34 Å)", "H1": "1 O at 0.97 Å, facing 2 Cl at 2.45 Å (O–H···Cl 133°)", "H2": "1 O at 0.97 Å, facing 1 Cl at 2.48 Å (O–H···Cl 173°)", "Cl": "3 H (2 at 2.45 and 1 at 2.48 Å) (bonded to other atoms) and 2 Er at 2.81 Å (Er–Cl–Er 78°)"}, "shortest_distances_of_other_pairs_Å": {"Er–Er": 3.54}, "lowest_mixture_of_other_formulas": [{"formula": "ErCl3·6H2O", "space_group": "P2/c", "share_of_atoms": 0.407, "formation_energy_eV_per_atom": -1.426, "structure_is_by_analogy": true}, {"formula": "ErOCl", "space_group": "R-3m", "share_of_atoms": 0.333, "formation_energy_eV_per_atom": -3.569, "structure_is_by_analogy": true}, {"formula": "Er(OH)3", "space_group": "P6_3/m", "share_of_atoms": 0.259, "formation_energy_eV_per_atom": -2.181, "structure_is_from": "the Materials Project"}], "energy_above_that_mixture_meV_per_atom": -53}, "measured": ["Measured at 140 K: a = 6.239 Å, b = 3.608 Å, c = 6.620 Å and β = 106.28° (Zehnder et al., Inorganic Chemistry, 2010; COD 4315696). The relaxed volume is 4.8% smaller. In the measured cell, the relaxed fractional coordinates put every atom but H within 0.02 Å of its measured place, and every H within 0.10 Å. A measured place of H is often rough, above all where it was found with X-rays, which hardly see H and put it too near the atom that it is bonded to.", "Measured: volume 11.92 Å³/atom (140 K, diffraction)."], "notes_on_the_results": {"notes": ["DFT reaches this structure both by itself and after a learned potential has taken the relaxation's first steps. No distortion of lower symmetry was looked for, except any that an order of spins or orbitals brings, so the crystal may be unstable against one.", "Through its 6 O and 2 Cl, Er shares faces with 2 Er, and edges with 4 Er.", "The strongest bonds, judged by their lengths, form layers, and the shortest contact between those is H–Cl at 2.45 Å. Between atoms other than H it is O–Cl at 3.19 Å.", "The formation energy is relative to hcp Er (taken without spin, though weak 5d moments would lower that metal by about 20 meV per atom in r²SCAN with 4f frozen), O₂ molecules, H₂ molecules and Cl₂ molecules.", "Another structure of this formula, one built by analogy with a form of TmO₂H₂Cl, in space group Pnma, is level with the crystal, and has nearly the same volume.", "The relaxed crystal is itself among the listed phases, one from the Materials Project, and the Materials Project or the COD lists a sample in its space group.", "No moments survive from a start with parallel spins.", "The band gap is direct, at Γ."]}, "run_times": {"relaxation_and_ground_state": ["Our DFT code, r²SCAN+rVV10 single point, 2 runs (12 atoms, 72 k-points, spin-polarised): 12 to 14 s each on 4 vCPUs (AMD EPYC).", "Our DFT code, r²SCAN+rVV10 relaxation, 2 runs (12 atoms): 8 s (280 k-points, 2 steps) and 10 s (72 k-points, 9 steps) on 16 vCPUs (AMD EPYC).", "Our DFT code, r²SCAN+rVV10 relaxation, 2 runs (12 atoms, 48 k-points): 13 s (6 steps) and 15 s (7 steps) on 4 vCPUs (AMD EPYC).", "Our DFT code, r²SCAN+rVV10 single point with band energies (12 atoms, 72 k-points, bands at 137 k-points): 8 s on 16 vCPUs (AMD EPYC).", "Our DFT code, r²SCAN+rVV10 single point with band energies (12 atoms, 72 k-points, bands at 5 k-points): 6 s on 4 vCPUs (AMD EPYC).", "Together these used 11 vCPU-minutes."]}}